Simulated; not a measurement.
{"formula": "LaYO3", "space_group": "Pnma", "property": "point defect", "of": {"defect": "interstitial La"}, "method": {"name": "DD-RSH-CAM supercell at one k-point, with the atoms relaxed from where r²SCAN left them after a search in PBEsol, and corrected for its size, with r²SCAN's changes of energy in a larger supercell of 200 atoms", "program": "VASP 6.6.1, with our DFT code for the band gap and the permittivities, and pydefect 0.10.1 for the correction", "known_error": "This sort of defect wasn't checked systematically, but donors' levels deeper than 0.1 eV were 0.4 eV from measured ones on average, and anion vacancies' 0.2 eV; those tests had no larger supercell and no relaxation in the hybrid."}, "notes": ["Charges from +3 to −3 were calculated, in a supercell of 80 atoms whose images lie 11.8 Å apart. There, at one mean-value k-point, away from Γ, VASP relaxed 39 defect structures with PBEsol, and then, with r²SCAN, the best at each charge that the defect held. A relaxation stops, often at its first step in the second functional, once it is predicted to gain under 4 meV more in the first or 8 meV in the second, and that gain is counted. One that runs out of steps may have up to 50 meV left. The size correction (after Kumagai and Oba) uses a static permittivity of 29 to 58 by axis.", "Where La has a partly filled d or f shell, its levels are less sure, since its starting structures and spins come from semilocal functionals, and a hybrid too can misplace such a shell. Much of the conduction-band bottom lies on La, whose 4f levels r²SCAN misplaces, so the defect's levels are less sure than usual.", "Each charge's spin was chosen at a k-point that splits degenerate levels, and in PBEsol unless another came close there, so a higher one may be the true one. Only its likeliest places were calculated, so a lower one may have been missed. Only the nearest neighbours are listed, so longer bonds may be left out.", "In our tests on nine oxides of Zn, Cd or main-group metals, DD-RSH-CAM's gap was always wider than the measured one, by 0.7 eV on average. So this gap may be too wide, and levels may lie nearer one edge or both than is given.", "The remaining notes are on the crystal's structure and ground state.", "The gap in r²SCAN is typically 20 to 30% too narrow, by our tests."], "caution": "Some of these results are doubtful; see the notes after them.", "structure": {"cell": {"a": 6.089, "b": 8.526, "c": 5.884}, "sites": [["La", "4c", 0.049, 0.25, 0.4843], ["Y", "4a", 0, 0, 0], ["O", "4c", 0.4405, 0.25, 0.6296], ["O", "8d", 0.1937, 0.569, 0.692]], "relaxed_in": "r²SCAN", "starting_structure": "a calculated one from the Materials Project"}, "values": {"host_band_gap_eV": 7.63, "stable_charges": null, "transition_levels": [{"charges": "+3/+2", "above_valence_band_eV": 4.98, "below_conduction_band_eV": 2.65}, {"charges": "+2/0", "above_valence_band_eV": null, "below_conduction_band_eV": null}, {"charges": "0/-1", "above_valence_band_eV": 5.42, "below_conduction_band_eV": 2.22}, {"charges": "-1/-3", "above_valence_band_eV": 6.08, "below_conduction_band_eV": 1.56}]}, "ground_state": {"method": "r²SCAN", "program": "our DFT code", "energy_above_hull_meV_per_atom": 16, "magnetic_order": "none"}, "notes_on_the_results": {"notes": ["VASP then relaxed the perfect cell and seven of the defect's structures in DD-RSH-CAM, on the same lattice. The perfect cell's atoms moved by up to 0.02 Å, which gained 0.02 eV, and the defect's structures were given the same moves beforehand. The valence-band top is the perfect cell's highest level, moved by r²SCAN's step from its k-point to the true top. The gap of 7.63 eV is DD-RSH-CAM's by our DFT code on r²SCAN's structure, plus the 0.02 eV by which relaxing widened it at the cell's k-point. DD-RSH-CAM's share of exact exchange falls from 100% at short range to 24% at long range, which is the inverse of the crystal's electronic permittivity, and is half way between at 0.3 Å.", "The study in r²SCAN has these doubts. The closed shell at a charge of +1 came out unstable beside a stable open one, from whose structure it wasn't started. So a lower form or spin of it may have been missed, and its energy and levels aren't settled. The hybrid started only from its structures, so a level beside a charge of +1 isn't settled here either.", "With r²SCAN, VASP also relaxed the states that are stable or nearly so in a larger supercell, of 200 atoms whose images lie 15.8 Å apart, and corrected them likewise. That changed their energies by −0.12 eV at +3, −0.28 eV at +2, +0.07 eV at +1, −0.05 eV at 0, −0.05 eV at −1, −0.11 eV at −2 and −0.64 eV at −3. DD-RSH-CAM wasn't run in that cell, and its energies at those charges are given the same changes. A still larger cell might move a level by up to as much again, either way.", "As the Fermi level rises through the gap, the defect's charge seems to go from +3 to +2, then 0, then −1, then −3. (+3/+2) lies 4.98 eV above the valence-band top and 2.65 eV below the conduction-band bottom. (+2/0) isn't settled, and came out 5.35 eV above the valence-band top and 2.28 eV below the conduction-band bottom. It takes more than one electron at once (negative U), and there the charge +1 lies 0.49 eV higher. (0/−1) lies 5.42 eV above the valence-band top and 2.22 eV below the conduction-band bottom. (−1/−3) lies 6.08 eV above the valence-band top and 1.56 eV below the conduction-band bottom. It takes more than one electron at once (negative U), and there the charge −2 lies 0.34 eV higher.", "Counting from the valence-band top, the study from r²SCAN's energies, in HSE06's gap of 6.3 eV, has (+3/+2) at 4.15 eV; (+2/0) at 4.50 eV; (0/−1) at 4.61 eV; (−1/−3) at 5.13 eV. That puts (+3/+2) 2.16 eV, (+2/0) 1.81 eV, (0/−1) 1.70 eV and (−1/−3) 1.18 eV below HSE06's conduction-band bottom. Not all of that study's levels are settled.", "At a charge of +3, it has 4 O at 2.12 to 2.31 Å, and one La atom has moved 0.8 Å away from it. At a charge of +2, with one unpaired electron and 67% of the atoms' spin on two La, it has 5 O at 2.26 to 2.55 Å, and one Y atom has moved 1.2 Å away from it. At a charge of 0, with one unpaired electron and 70% of the atoms' spin on two La, it has 5 O at 2.37 to 2.70 Å and 1 La at 2.65 Å, and one O atom has moved 1.1 Å away from it. At a charge of −1, it has 5 O at 2.44 to 2.74 Å and 1 La at 2.62 Å, and one O atom has moved 1.1 Å away from it. At a charge of −3, it has 5 O at 2.46 to 2.68 Å, 1 La at 2.63 Å and 1 Y at 2.96 Å, and one O atom has moved 1.1 Å away from it.", "At a charge of +1 it can rearrange, but the best such structure that was found misses being stable by 0.49 eV where it comes nearest: it has 6 O at 2.29 to 2.79 Å and 1 La at 2.69 Å, and one La atom has moved 1.5 Å away from it.", "The defect's own relaxation in DD-RSH-CAM gained 0.05 eV at +3, 0.07 eV at +2, 0.08 eV at +1, 0.07 eV at 0, 0.06 eV at −1, 0.06 eV at −2 and 0.07 eV at −3.", "The following capture's numbers are only for information, and aren't settled, since one of its two states isn't counted as stable. At a charge of 0 the defect can capture a hole from the valence-band top, which frees 4.86 eV. The atoms then rearrange, by 70.9 amu^½ Å in mass-weighted distance, and give 0.83 eV to phonons, so the emission peaks at 4.04 eV. Of that relaxation, 0.40 eV is the correction for the cell's size, mostly for the ions' polarisation beyond it. The motion and its forces are only those within the cell. An atom moves by 1.5 Å or more, so that distance is too long if a like site lies nearer. By the forces that set off that motion, the phonons' mean energy is 56 meV, and so the Huang–Rhys factor is 15. That makes the band 0.51 eV wide at half its height in the cold, and 0.57 eV at 300 K. The two states' parabolas cross 4.9 eV up, which is the classical barrier to capture without light. Any error in DD-RSH-CAM's gap passes into these energies. This capture is at the level (+1/0), 4.86 eV above the valence-band top and 2.77 eV below the conduction-band bottom. That isn't among the levels above, since the state at a charge of +1 misses being stable by 0.49 eV where it comes nearest. In that state, it has 6 O at 2.29 to 2.79 Å and 1 La at 2.69 Å, and one La atom has moved 1.5 Å away from it."]}, "run_times": {"this_property": ["Our DFT code, r²SCAN DFPT permittivity and Born charges with their ground state (20 atoms, 36 k-points, further k-points of its own for the field's response): 12 s on 16 vCPUs (AMD EPYC).", "Our DFT code, RPA@r²SCAN dielectric matrix at one q-point with its ground state (20 atoms, 2 k-points, 1,274 empty bands, 150 eV screening cutoff): 46 s on 16 vCPUs (Intel Xeon).", "Our DFT code, DD-RSH-CAM single point (20 atoms, 24 k-points): 41 s on 16 vCPUs (AMD EPYC).", "Our DFT code, DD-RSH-CAM's screened stand-in single point with band energies (20 atoms, 24 k-points, bands at 8 k-points): 3.5 min on 16 vCPUs (Intel Xeon).", "Our DFT code, r²SCAN single point (20 atoms, 36 k-points): 6 s on 4 vCPUs (AMD EPYC 9R45).", "Our DFT code, HSE06 single point with band energies (20 atoms, 24 k-points, bands at 8 k-points): 1.9 min on 16 vCPUs (AMD EPYC).", "Our DFT code, r²SCAN single point with band energies (20 atoms, 64 k-points, bands at 4 k-points): 11 s on 4 vCPUs (AMD EPYC).", "Our DFT code, r²SCAN DFPT Γ-point phonons, permittivity and Born charges with their ground state (20 atoms, 36 k-points, further k-points of its own for the field's response): 5 s on one H100 GPU.", "pydefect, finite-size charge corrections, 57 runs: 2 to 4 s each on 4 vCPUs, summing to 2.4 min.", "Its runs, timed or not, include those on the perfect crystal, and the semilocal search for the defect's structures."]}}